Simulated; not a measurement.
{"formula": "Ti4Ir3", "space_group": "P-1", "property": "Bader charges", "method": {"name": "r²SCAN, with Bader's analysis of the density", "program": "our DFT code", "known_error": "In our tests on over 100 crystals, our DFT code's and VASP's mean charges of an element differed by 0.01 e in the median, and by about 0.3 e at most, in perchlorates, where our DFT code's match a calculation with all the electrons."}, "notes": ["Sites are numbered by element in the order of the structure's list, and are given only where an element's atoms differ by 0.05 e or more.", "A Bader charge is not an oxidation state: in a salt it's usually smaller, and in an alloy it also counts how the atoms share the space.", "Our own script averages the atoms' charges, and gives any maximum of the density on a bond between two like atoms of a non-metal or metalloid to those atoms.", "Electrons between the atoms, as in an electride, count as an atom's unless the density has a maximum there.", "The values leave out spin–orbit coupling."], "structure": {"cell": {"a": 5.37, "b": 6.81, "c": 6.872, "alpha": 113.33, "beta": 102.47, "gamma": 104.39}, "sites": [["Ti", "1a", 0, 0, 0], ["Ti", "1d", 0.5, 0, 0], ["Ti", "2i", 0.0699, 0.28, 0.432], ["Ti", "2i", 0.198, 0.8639, 0.2944], ["Ti", "2i", 0.3509, 0.4311, 0.1447], ["Ir", "2i", 0.1397, 0.5681, 0.8537], ["Ir", "2i", 0.3189, 0.1562, 0.7311], ["Ir", "2i", 0.433, 0.7153, 0.577]], "relaxed_in": "r²SCAN", "starting_structure": "a calculated one from the Alexandria database"}, "values": {"mean_charges_e": {"Ti": 1.33, "Ir": -1.77}, "charges_of_unlike_sites_e": {"Ti1": 0.7, "Ti2": 1.33, "Ti3": 1.42, "Ti4": 1.41, "Ti5": 1.46, "Ir1": -1.77, "Ir2": -1.82, "Ir3": -1.72}, "mean_basin_volumes_Å3": {"Ti": 9.7, "Ir": 21.9}}, "ground_state": {"method": "r²SCAN", "program": "our DFT code", "energy_above_hull_meV_per_atom": 22, "magnetic_order": "none"}, "run_times": {"this_property": ["Our DFT code, r²SCAN single point with Bader charges (14 atoms, 441 k-points): 32 s on 16 vCPUs (AMD EPYC)."]}}